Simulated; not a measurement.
{"material": "amorphous Ge₄₀In₁₇Te₄₃", "nominal_atomic_percent": {"Ge": 40.0, "In": 17.0, "Te": 43.0}, "how_its_cells_were_made": "A learned potential (a NEP) cooled 6 melts of about 100 atoms (starting temperature 1200 K) at 0.7 K/ps, under 0.3 GPa, and another, PET-MAD, annealed them. VASP, in r²SCAN+rVV10 without spin, then relaxed each glass's atoms and volume at 0 K. The melts were cooled under a load, which was chosen to bring six trial glasses near their measured densities. So fast a quench leaves more disorder than a real glass has, and the composition may really crystallise or unmix.", "cell": "Number 4 of 6. One cell's values scatter about the glass's.", "atoms_in_the_cell": {"Ge": 41, "In": 18, "Te": 44}, "structure": {"method": "A learned potential's quench, last relaxed in r²SCAN+rVV10 by our DFT code.", "cubic_cell_side_angstrom": 14.565, "positions_angstrom": {"Ge": [[11.37, 4.77, 5.39], [2.28, 4.35, 6.57], [11.06, 1.24, 9.97], [9.6, 7.71, 6.8], [7.54, 2.34, 12.12], [10.54, 9.22, 3.75], [3.41, 12.55, 5.66], [2.29, 14.54, 13.52], [10.74, 5.71, 1.91], [9.73, 11.38, 12.45], [9.56, 5.58, 11.29], [9.38, 0.77, 11.79], [6.23, 14.0, 3.99], [3.38, 7.71, 8.42], [14.51, 1.26, 13.63], [1.15, 2.97, 3.61], [0.04, 2.67, 9.72], [7.41, 6.29, 10.24], [10.61, 7.57, 0.29], [2.58, 5.02, 4.1], [10.66, 7.56, 12.36], [13.0, 9.31, 4.43], [12.73, 9.97, 9.84], [1.38, 12.9, 9.43], [8.48, 4.4, 13.14], [5.23, 5.4, 11.41], [10.12, 6.74, 4.43], [12.34, 10.81, 6.31], [6.91, 4.7, 6.28], [8.35, 13.14, 11.43], [7.53, 6.71, 7.8], [9.85, 9.48, 10.87], [9.83, 3.82, 0.52], [2.02, 12.64, 11.88], [9.06, 11.39, 0.3], [12.93, 9.77, 12.58], [3.63, 2.08, 6.17], [5.33, 13.9, 9.09], [0.71, 11.07, 0.98], [0.05, 11.57, 6.75], [2.54, 8.58, 1.44]], "In": [[12.04, 2.27, 0.04], [4.28, 2.99, 10.36], [6.15, 13.42, 12.77], [11.07, 11.58, 2.17], [6.14, 8.27, 13.92], [12.4, 5.04, 7.83], [9.39, 1.56, 3.57], [1.28, 6.01, 12.82], [11.03, 14.32, 6.58], [0.16, 7.42, 2.27], [8.75, 0.59, 8.12], [11.89, 12.85, 12.88], [4.53, 1.29, 1.89], [6.51, 8.84, 4.79], [0.43, 14.29, 6.9], [4.44, 10.53, 0.19], [2.29, 8.07, 5.86], [13.17, 3.52, 3.93]], "Te": [[13.33, 14.56, 11.1], [5.03, 1.43, 12.97], [9.01, 10.08, 5.79], [5.3, 11.48, 4.15], [6.16, 5.37, 13.98], [12.48, 12.79, 4.55], [2.32, 1.18, 9.01], [13.25, 5.07, 1.32], [8.43, 8.88, 1.15], [11.43, 11.95, 8.53], [5.82, 8.74, 7.61], [11.58, 3.87, 10.45], [12.05, 1.25, 2.77], [11.52, 7.71, 8.63], [2.04, 0.62, 4.59], [4.81, 3.55, 4.13], [1.29, 3.26, 12.09], [5.93, 0.43, 6.6], [4.07, 7.69, 3.49], [4.39, 11.41, 11.87], [2.79, 12.87, 1.06], [7.19, 2.75, 9.51], [0.68, 10.08, 8.93], [12.67, 9.18, 0.92], [13.37, 7.18, 11.76], [7.26, 8.78, 11.26], [9.37, 3.11, 6.0], [4.32, 5.18, 8.0], [7.79, 2.55, 1.59], [2.69, 5.97, 0.67], [10.06, 0.09, 14.21], [1.04, 10.33, 12.92], [3.51, 7.45, 11.58], [3.73, 11.85, 8.29], [13.09, 1.8, 6.9], [6.7, 12.5, 0.85], [14.13, 6.98, 5.12], [7.55, 6.16, 4.0], [8.82, 13.46, 4.24], [13.43, 13.04, 0.68], [7.68, 12.49, 8.97], [1.71, 2.5, 1.14], [0.61, 5.16, 8.55], [1.57, 10.77, 4.78]]}}, "density": {"method": "The volume that VASP's r²SCAN+rVV10 gave after the learned potential's quench.", "known_error": "It was about 4% under the measured density in 32 chalcogenide glasses and films.", "g_per_cm3": 5.73}, "thermal_conductivity": {"method": "Calculated by the harmonic theory of Allen and Feldman, in r²SCAN+rVV10 without spin, by our plane-wave PAW DFT code. That relaxed the cell's atoms again at its volume, to 0.003 eV/Å, and found its force constants by perturbation theory, at 300 eV and Γ. They were interpolated to 4×4×4 wavevectors. The long-ranged forces of the Born charges are left out in this cell, where the filled and empty levels at that k-point, which may be a defect's, lie within 0.5 eV, and the levels there are smeared by 0.05 eV. A mode's diffusivity sums its couplings to the others by the heat flux, and we gave that sum's delta function a Gaussian's standard deviation of 0.32 meV, which is four spacings of the lower half of the modes. The modes have Bose–Einstein statistics, and the structure is frozen at every temperature. Anharmonicity, the long free paths of sound waves, any electrons' heat and a film's interfaces are left out.", "known_error": "It usually reads low, and it failed its check on changes. For about 35 chalcogenide glasses and films at room temperature, it gave a median of about 0.75 of the measured value, and 0.6 to 1.15 for eight in ten. Most bulk selenides read about 0.7, as did Ge₂Sb₂Te₅, the best-measured film, while one laboratory's films and two Te-rich glasses mostly read high. It followed the changes among bulk Ge–Ga–Se glasses, but among like tellurides it did worse than assuming none. Other temperatures are unchecked, and many such glasses soften or crystallise below 600 K.", "at_300_k_w_per_m_k": 0.178, "along_x_y_and_z_at_300_k_w_per_m_k": [0.187, 0.182, 0.166], "by_temperature_w_per_m_k": {"100 K": 0.165, "150 K": 0.173, "200 K": 0.176, "250 K": 0.177, "300 K": 0.178, "400 K": 0.179, "500 K": 0.179, "600 K": 0.18}}, "run_times": ["r²SCAN+rVV10 relaxation, perturbation theory and Allen–Feldman sums in our DFT code (103 atoms): 1,083 s on 16 vCPUs (AMD EPYC)."]}